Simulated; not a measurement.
{"formula": "Cs4Y2O4(O2)", "space_group": "C2/m", "property": "effective masses", "method": {"name": "r²SCAN without spin–orbit coupling or phonons, as the bare bands' conductivity masses, averaged over each edge's carriers at 300 K", "program": "The DFT code and BoltzTraP2 26.3.1", "known_error": "In our tests against HSE06 with spin–orbit coupling, r²SCAN's mean masses were 8% off for the electrons of 12 semiconductors and 13% off for the holes of nine, which were mostly too light."}, "notes": ["A carrier's mass is the harmonic mean over directions.", "The distance to the next band is the least at one k-point, among the states within 0.1 eV of the edge.", "Coordinates of k are in the reciprocal axes of the conventional cell.", "The remaining notes are on the crystal's structure and ground state.", "The gap in r²SCAN is typically 20 to 30% too narrow, by our tests."], "structure": {"cell": {"a": 6.345, "b": 12.085, "c": 6.978, "beta": 105.41}, "sites": [["Cs", "2a", 0, 0, 0], ["Cs", "2d", 0, 0.5, 0.5], ["Cs", "4g", 0, 0.3387, 0], ["Y", "4h", 0, 0.1923, 0.5], ["O", "4i", 0.0619, 0, 0.6079], ["O", "8j", 0.2429, 0.2061, 0.3072]], "relaxed_in": "r²SCAN", "starting_structure": "a calculated one from the Alexandria database"}, "values": {"electron_mass_mₑ": 1.1, "electron_masses_by_direction_mₑ": {"normal to the ab plane": 0.85, "along b": 1.0, "along a": 2.1}, "electron_density_of_states_mass_mₑ": 1.9, "effective_density_of_conduction_states_at_300_K_per_cm3": 6.7e+19, "conduction_bottom_at": "zone-boundary point k = (0, 1, 0)", "distance_to_the_next_conduction_band_eV": 0.05, "hole_mass_mₑ": 2.1, "hole_masses_by_direction_mₑ": {"at 5° from [10−1]": 0.84, "along [101]": 4.5, "along b": 36}, "hole_density_of_states_mass_mₑ": 6.0, "effective_density_of_valence_states_at_300_K_per_cm3": 3.7e+20, "valence_top_at": "Γ", "distance_to_the_next_valence_band_eV": 0.07}, "ground_state": {"method": "r²SCAN", "program": "dft", "energy_above_hull_meV_per_atom": 72, "magnetic_order": "none"}, "run_times": {"this_property": ["r²SCAN single point with band energies, 5 runs (12 atoms, 36 k-points): from 12 s (bands at 320 k-points) to 21 s (bands at 289 k-points) on 16 vCPUs (Intel Xeon), summing to 80 s.", "BoltzTraP2, band interpolation and Boltzmann transport (12 atoms, 7 bands, 588 irreducible k-points): 9 s on 4 vCPUs (AMD EPYC).", "Together these used 22 vCPU-minutes."]}}